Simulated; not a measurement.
{"formula": "RbBaBiO4", "space_group": "I4mm", "property": "refractive index and optical absorption", "method": {"name": "r²SCAN by independent particles, moved to HSE06's gap, without excitons, local fields, phonons or spin–orbit coupling", "program": "dft", "known_error": "In our tests on 54 crystals with direct gaps over 1.2 eV, it missed the refractive index measured below the gap by 3% on average, while Abbe numbers were about a quarter too high, and absorption near the edge was often only half the measured."}, "notes": ["If p, d or f levels of Bi form a band edge, spin–orbit coupling mixes them, which can brighten a weak or forbidden transition, though not one that parity forbids.", "The onsets share the error of HSE06's gap. In our tests on 150 semiconductors to which it gave 1 to 4 eV, HSE06 missed the measured gap by 0.3 eV on average, and was up to about 1 eV too narrow in ionic ones.", "The remaining notes are on the crystal's structure and ground state.", "The gap in r²SCAN is typically 20 to 30% too narrow, by our tests."], "caution": "Some of these results are doubtful; see the notes after them.", "structure": {"cell": {"a": 4.28, "c": 13.487}, "sites": [["Rb", "2a", 0, 0, 0], ["Ba", "2a", 0, 0, 0.2983], ["Bi", "2a", 0, 0, 0.6454], ["O", "2a", 0, 0, 0.4949], ["O", "2a", 0, 0, 0.7986], ["O", "4b", 0, 0.5, 0.1604]], "relaxed_in": "r²SCAN", "starting_structure": "a guess, made by putting other elements into another crystal's structure, and relaxing or resizing it with learned potentials"}, "values": {"refractive_index_at_long_wavelengths": 2.04, "electronic_permittivity": 4.18, "refractive_index_at_589_nm": 2.15, "refractive_index_at_589_nm_by_polarisation": {"across c": 2.12, "along c": 2.22}, "birefringence_at_long_wavelengths": 0.097, "birefringence_at_589_nm": 0.107, "abbe_number": null, "onset_of_direct_absorption_at_1_per_μm_eV": 2.87, "onset_above_band_gap_eV": 0.43, "onset_of_direct_absorption_at_10_per_μm_eV": 3.06, "direct_absorption_at_589_nm_per_μm": 0, "efficiency_of_an_ideal_solar_cell_0.5_μm_thick_by_direct_absorption_percent": 5.1}, "ground_state": {"method": "r²SCAN", "program": "dft", "energy_above_hull_meV_per_atom": 0, "magnetic_order": "none"}, "notes_on_the_results": {"notes": ["Every transition is moved up by 0.94 eV, which makes the least direct gap 2.86 eV, as in HSE06. The band gap in HSE06 is 2.43 eV, and without phonons nothing is absorbed between the two.", "The transition across r²SCAN's least direct gap, at Γ, is weak: its Kane energy 2|p|²/m is 0.83 eV, as a mean over polarisations (1.2 across c and 0.00 along c). That is summed over the 2 transitions within about 0.03 eV of the lowest. The first transition at that point whose mean Kane energy is 1 eV or more lies 0.40 eV higher.", "The polarisations' onsets lie close together: their spread, from where one reaches 1 per μm to where all do, is 0.03 eV.", "Up to 10 eV, the mean ε₂, smoothed by 0.1 eV, has peaks of 2.2 at 4.4 eV, 5.1 at 5.8 eV, 4.3 at 7.5 eV and 3.8 at 9.4 eV.", "The mean index rises by 0.1185 from 656 to 486 nm, for an Abbe number of 9.7, which doesn't count, since with phonons the crystal would absorb some of that light across its indirect gap.", "Sunlight (AM1.5G) offers 7.1 mA/cm² above the band gap of 2.43 eV, of which a film 500 nm thick on a mirror, with no reflection at its front, absorbs 2.6 by direct transitions. With only the radiative loss of a perfect absorber with that gap, a film's efficiency would be 5.1%. With so indirect a gap a real film also absorbs with a phonon's help, as silicon does, and could be far more efficient."]}, "run_times": {"this_property": ["HSE06 single point with band energies (7 atoms, 147 k-points, bands at 5 k-points): 19 s on 16 vCPUs (AMD EPYC).", "r²SCAN single point with independent-particle optics (7 atoms, 147 k-points, 60 bands, k·p interpolation between the k-points): 32 s on 4 vCPUs (AMD EPYC).", "r²SCAN single point with independent-particle optics (7 atoms, 147 k-points, 1 k-point for the optics, 17 empty bands): 13 s on 4 vCPUs (AMD EPYC).", "Together these used 8.1 vCPU-minutes."]}}